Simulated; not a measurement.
{"formula": "Tl2MgUSe4", "space_group": "P2/m", "property": "magnetic ground state among collinear orders", "method": {"name": "r²SCAN+rVV10", "program": "dft", "known_error": "On compounds of Ce, Yb and the actinides in our tests, it told rightly whether a magnet has a net moment or is an antiferromagnet in 29 of 41, and gave moments to 30 of 43 that have no magnetic order. Its competing phases and elements may have used any of our builds. Put on one zero, their energies agreed within 0.13 meV per atom in nine of ten, but about one magnetic run in fifty ended in another state."}, "notes": ["The moments are spins alone, and a site's is that within a sphere whose radius is about 0.4 of its atom's shortest bond.", "A label such as Se1 counts that element's sites, in the structure's order.", "The values with spin–orbit coupling rest on a further run, with no atom moved and the spins started along c. All the others leave it out. A small change in an actinide's spin doesn't show that the coupling matters little.", "A partly filled 5f shell has several states in r²SCAN, and a calculation can end in one that is up to 0.1 eV per atom above the lowest, with another gap and another ranking of the magnetic orders.", "The moments on uranium are the spins alone, without the orbital moment, which opposes the spin and is usually as large or larger. The real moments on uranium, and their order, may be quite different, or they may vanish.", "The fillings of the 5f orbitals in these states weren't compared, so some of the difference between them may not be a coupling of the spins.", "r²SCAN puts the filled 5f levels of uranium too high and the empty ones too low, so the real gap may be much wider than r²SCAN's.", "With spin–orbit coupling a gap in r²SCAN+rVV10 is usually too narrow, so it needn't be nearer the real one than the gap without."], "caution": "Some of these results are doubtful; see the notes after them.", "values": {"magnetic_order": "antiferromagnetic", "kind_of_order_is_decided_in_this_method": true, "net_moment_μB_per_formula_unit": 0.0, "site_moments_μB": {"U": [2.01, -2.01], "Se1": [0.05, -0.05], "Se2": [0.04, -0.04]}, "with_spin_orbit": {"sizes_of_spin_moments_μB": {"U": 1.87}}, "without_it_on_the_same_k_points": {"sizes_of_spin_moments_μB": {"U": 2.01}}, "list_of_orders": [{"order": "the ground state's order (spins opposed in none of the U–U pairs at 4.13 Å, none at 6.92 Å and all at 8.06 Å)", "energy_meV_per_magnetic_atom": -25}, {"order": "spins opposed in none of the U–U pairs at 4.13 Å, all at 6.92 Å and none at 8.06 Å", "energy_meV_per_magnetic_atom": -17.2}, {"order": "spins opposed in none of the U–U pairs at 4.13 Å, all at 6.92 Å and all at 8.06 Å", "energy_meV_per_magnetic_atom": -16.1}, {"order": "spins opposed in all of the U–U pairs at 4.13 Å, none at 6.92 Å and all at 8.06 Å", "energy_meV_per_magnetic_atom": -1.5}, {"order": "parallel spins", "energy_meV_per_magnetic_atom": 0}]}, "structure": {"cell": {"a": 6.926, "b": 4.141, "c": 8.058, "beta": 107.24}, "sites": [["Tl", "1a", 0, 0, 0], ["Tl", "1e", 0.5, 0.5, 0], ["Mg", "1f", 0, 0.5, 0.5], ["U", "1g", 0.5, 0, 0.5], ["Se", "2m", 0.2298, 0, 0.6969], ["Se", "2n", 0.2601, 0.5, 0.2935]], "relaxed_in": "r²SCAN+rVV10", "starting_structure": "a calculated one from the Alexandria database"}, "ground_state": {"method": "r²SCAN+rVV10", "program": "dft", "energy_above_hull_meV_per_atom": 18}, "notes_on_the_results": {"notes": ["By their coarse meshes of k-points, the list's energies can be several meV off.", "Spins are parallel out to 6.93 Å, and opposed in 1/3 of the U–U pairs at 8.07 Å and in none at 8.28 Å. The spins form alternating (001) layers, 7.7 Å apart.", "This is the lowest state found from nine collinear starts. The list's distances and energies, per U, are from rougher runs with fewer k-points, on the structure relaxed from parallel spins. With the two compared states relaxed and with the full k-points, this state lies 30 meV per U below parallel spins. The list leaves out further states, from −0.2 up. In the list, the state at 0 is a metal."]}}